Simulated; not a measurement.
{"series": "Zn(N(CH3)2)(C2H5)* → Zn(C2H5)* + N(CH3)2*, on the clean faces of conductors", "what_changes": "the face", "about": "These values are gathered from the members' own records, and the series may have further members that aren't given here. A pair of members is compared in the methods that have both. The methods disagree on it if two put it in opposite orders, each by more than any stated margin, and it's otherwise too close to tell if one is within that margin. Signs are counted likewise. A percentage is null where the mean size is within the margin. Agreement between methods doesn't show that they're right.", "quantities": [{"quantity": "the reaction's energy, in eV", "methods_and_checks": ["Plane-wave PAW DFT. rev-vdW-DF2 made the structures and vibrations, from starts that learned potentials proposed, and r²SCAN+rVV10, optB88-vdW and RPBE are single points on those structures. optB88-vdW is close kin to rev-vdW-DF2, so their agreement shows little, and RPBE has no dispersion, so it binds large fragments too weakly. A star marks what is adsorbed. Each fragment is alone in its cell on a clean face, where a film that grows is crowded and rough. Energies are electronic, with no zero-point energy unless they say so. Against 9 binding energies of H, O and small molecules on Ru, Rh and Ir, derived from measurements, the mean absolute error was 0.33 eV (29% of the mean size) in rev-vdW-DF2, 0.49 (43%) in r²SCAN+rVV10, 0.33 (29%) in optB88-vdW and 0.29 (25%) in RPBE. In rev-vdW-DF2, all of them were too strong. RPBE's error is mostly that of NH₃ and two alkanes, which it binds too weakly or not at all. In rev-vdW-DF2, 7 differences between them of over 0.2 eV (0.61 on average) were 25% off, and 100% had the right sign. So rev-vdW-DF2 missed our pass mark (0.2 eV and 25%, with differences under 50% off and 85% right in sign). Trends between faces are barely tested. No measured case had a halogen, a precursor or a large ligand, or was on Mo or a compound. In all 26 whole reactions that were checked against tabulated enthalpies (of metal halides, carbonyls and RuO₄), all four methods put the way from the gaseous precursor to the film too far uphill, by a mean 1.6 to 1.9 eV a molecule (47% to 57% of the mean size). Their spread doesn't show this error, and how it's shared among the steps is unknown."], "members": [{"member": "Mo(110)", "rev-vdW-DF2": -0.46, "r²SCAN+rVV10": -0.45, "optB88-vdW": -0.41, "RPBE": -0.43}, {"member": "W(110)", "rev-vdW-DF2": -0.5, "r²SCAN+rVV10": -0.48, "optB88-vdW": -0.46, "RPBE": -0.55}], "agreement": {"margin": 0.05, "all methods but RPBE": {"on_each_member's_sign": {"agree": 2, "disagree": 0}, "on_each_pair's_order": {"agree": 0, "disagree": 0, "too_close_to_tell": 1}}, "all methods": {"on_each_member's_sign": {"agree": 2, "disagree": 0}, "on_each_pair's_order": {"agree": 0, "disagree": 0, "too_close_to_tell": 1}}, "r²SCAN+rVV10 against rev-vdW-DF2": {"on_each_member's_sign": {"agree": 2, "disagree": 0}, "on_each_pair's_order": {"agree": 0, "disagree": 0, "too_close_to_tell": 1}, "mean_difference": 0.015, "mean_absolute_difference_as_percent_of_the_mean_size": 3.1, "mean_absolute_difference_in_changes_between_members_as_percent_of_their_mean_size": null}, "optB88-vdW against rev-vdW-DF2": {"on_each_member's_sign": {"agree": 2, "disagree": 0}, "on_each_pair's_order": {"agree": 0, "disagree": 0, "too_close_to_tell": 1}, "mean_difference": 0.045, "mean_absolute_difference_as_percent_of_the_mean_size": 9.4, "mean_absolute_difference_in_changes_between_members_as_percent_of_their_mean_size": null}, "RPBE against rev-vdW-DF2": {"on_each_member's_sign": {"agree": 2, "disagree": 0}, "on_each_pair's_order": {"agree": 0, "disagree": 0, "too_close_to_tell": 1}, "mean_difference": -0.01, "mean_absolute_difference_as_percent_of_the_mean_size": 8.3, "mean_absolute_difference_in_changes_between_members_as_percent_of_their_mean_size": null}}}, {"quantity": "the barrier, as the rise from the reactants to the highest of them, the top and the products, in eV", "methods_and_checks": ["Plane-wave PAW DFT. rev-vdW-DF2 made the structures and vibrations, from starts that learned potentials proposed, and r²SCAN+rVV10, optB88-vdW and RPBE are single points on those structures. optB88-vdW is close kin to rev-vdW-DF2, so their agreement shows little, and RPBE has no dispersion, so it binds large fragments too weakly. A star marks what is adsorbed. Each fragment is alone in its cell on a clean face, where a film that grows is crowded and rough. Energies are electronic, with no zero-point energy unless they say so. Against 15 barriers of small molecules on Ru, Rh, Ir and NiAl, derived from measurements (three are those of functionals that match molecular beams, one of them RPBE), the mean absolute error was 0.41 eV (46% of the mean size) in rev-vdW-DF2, 0.50 (55%) in r²SCAN+rVV10, 0.35 (39%) in optB88-vdW and 0.16 (18%) in RPBE. On average rev-vdW-DF2 put the 7 from the gas 0.56 eV (77%) too low, the 5 splittings on the surface 0.29 eV (31%) too low and the 3 recombinations 0.28 eV (22%) too high. In rev-vdW-DF2, 29 differences between them of over 0.2 eV (0.87 on average) were 58% off, and 86% had the right sign. So rev-vdW-DF2 missed our pass mark (0.2 eV and 25%, with differences under 50% off and 85% right in sign). RPBE met it. Trends between faces are barely tested. No measured case had a halogen, a precursor or a large ligand, or was on Mo or a silicide. In all 26 whole reactions that were checked against tabulated enthalpies (of metal halides, carbonyls and RuO₄), all four methods put the way from the gaseous precursor to the film too far uphill, by a mean 1.6 to 1.9 eV a molecule (47% to 57% of the mean size). Their spread doesn't show this error, and how it's shared among the steps is unknown."], "members": [{"member": "Mo(110)", "note": "On the lowest proposed path DFT couldn't converge this step's saddle, so the barrier is only an estimate, which may be too high or too low.", "rev-vdW-DF2": 0.14, "r²SCAN+rVV10": 0.11, "optB88-vdW": 0.15, "RPBE": 0.21}, {"member": "W(110)", "note": "On the lowest proposed path DFT found no saddle, and its start relaxed straight to the products.", "rev-vdW-DF2": 0.02, "r²SCAN+rVV10": 0.07, "optB88-vdW": 0.03, "RPBE": 0.0}], "agreement": {"margin": 0.05, "all methods but RPBE": {"on_each_member's_sign": {"agree": 1, "disagree": 0, "too_close_to_tell": 1}, "on_each_pair's_order": {"agree": 0, "disagree": 0, "too_close_to_tell": 1}}, "all methods": {"on_each_member's_sign": {"agree": 1, "disagree": 0, "too_close_to_tell": 1}, "on_each_pair's_order": {"agree": 0, "disagree": 0, "too_close_to_tell": 1}}, "r²SCAN+rVV10 against rev-vdW-DF2": {"on_each_member's_sign": {"agree": 1, "disagree": 0, "too_close_to_tell": 1}, "on_each_pair's_order": {"agree": 0, "disagree": 0, "too_close_to_tell": 1}, "mean_difference": 0.01, "mean_absolute_difference_as_percent_of_the_mean_size": 50.0, "mean_absolute_difference_in_changes_between_members_as_percent_of_their_mean_size": 66.7}, "optB88-vdW against rev-vdW-DF2": {"on_each_member's_sign": {"agree": 1, "disagree": 0, "too_close_to_tell": 1}, "on_each_pair's_order": {"agree": 1, "disagree": 0}, "mean_difference": 0.01, "mean_absolute_difference_as_percent_of_the_mean_size": 12.5, "mean_absolute_difference_in_changes_between_members_as_percent_of_their_mean_size": 0.0}, "RPBE against rev-vdW-DF2": {"on_each_member's_sign": {"agree": 1, "disagree": 0, "too_close_to_tell": 1}, "on_each_pair's_order": {"agree": 1, "disagree": 0}, "mean_difference": 0.025, "mean_absolute_difference_as_percent_of_the_mean_size": 56.2, "mean_absolute_difference_in_changes_between_members_as_percent_of_their_mean_size": 75.0}}}]}